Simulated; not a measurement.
{"defect": "a vacancy of O", "place": "1.2 Å into the β-Ga₂O₃ from interface 2, β-Ga₂O₃(-201) over amorphous SiO₂", "stack": "amorphous SiO₂ on β-Ga₂O₃(-201)", "series": ["the O vacancy in a stack of amorphous SiO₂ on β-Ga₂O₃(-201), by its depth at interface 2, β-Ga₂O₃(-201) over amorphous SiO₂"], "model": "The clean cell has 249 atoms and is 10.6 × 10.6 Å in the plane. It repeats 14 Å of β-Ga₂O₃ and 13 Å of amorphous SiO₂, with no vacuum. The periodic stack has 14 Å of β-Ga₂O₃(-201), at its own lattice, and 13 Å of amorphous SiO₂, with two abrupt interfaces and no hydrogen. The glass was melted and quenched between the crystal's faces, with springs to keep the crystal whole, on the learned potential NEP89, and then annealed on the learned potential PET-MAD, while a restraint kept the layers from polarising along the normal. This one was chosen from 8 that r²SCAN relaxed, by their energies, gaps, built-in fields and odd coordinations. r²SCAN aged it by keeping whichever of 210 local disturbances lowered it, and relaxed its atoms and its period. In r²SCAN its highest filled orbital is a tail state, mostly on one O atom. It is one model of many possible local structures. In HSE06 the clean stack has filled states on O up to 0.4 eV over the crystal's valence edge, which can take a hole from a defect.", "method": "Plane-wave PAW DFT in our DFT code, with waves that fade out about a cutoff of 510 eV and end at 561, the one k-point (¼, ¼, ¼) and 0.01 eV of Gaussian smearing. The meta-GGA r²SCAN and the screened hybrid HSE06 each relaxed all the atoms, at a fixed lattice. The learned potential PET-MAD, which knows no charge, relaxed 52 starts near this site and proposed 13 forms. Rough neutral single points, and then the relaxed states' orbitals, suggested which charges could be stable with the Fermi level between about -0.4 and 5.8 eV on HSE06's scale below. No charge past ±4 was tried, nor past ±2 in a cell that differs from the clean one only by an O atom or an added H. r²SCAN relaxed the likeliest forms, and some that were built by rule, with the charge +2, +1, 0, −1 or −2. In each charge that it held, it also relaxed any new form among the lowest two that another learned potential found from those forms and 32 or more distortions. That search had two rounds, whose starts and forms are counted together, repeats included. The second had more and other distortions, and handed up to twice as many forms to r²SCAN. In the end each charge's Gaussian was moved across the layers from the defect's centre, by its fitted dipole over that charge and by 4 Å at most. The dipole was fitted again there, and that correction is the one used unless it gave a lower energy. The forms were then ranked again. HSE06 relaxed the lowest of them and further starts, with the charge +2, +1 or 0. Each charge's lowest state was then solved again, in every functional, with a free spin and a search for lower electronic states. A charge counts only if it stays at the defect. Its periodic images are removed by this study's own solution of Komsa and Pasquarello's model, with a Gaussian charge and a fitted dipole between layers of calculated permittivity, lined up at the far atoms. As a check, HSE06 relaxed each state again in a cell of twice the area, without that search. A layer's band edges are calculated apart, in the same functional on a k-mesh, and lined up by the potential at its inner atoms. They are the bulk material's, and lack a thin layer's confinement, though a monolayer's are those of the lone sheet. A crystal's have r²SCAN's shift from spin–orbit coupling, which nothing else has, and a glass's lie in the tails of its bands. No energy has vibrations or temperature.", "known_errors": "Against 10 measured levels of dangling bonds at Si and SiC under SiO₂, HSE06 was 0.58 eV off on average (28% of the gap). That failed our check, as it did no better between like cases than predicting no change. On Si its +1/0 levels were on average 0.31 eV too low (28%), and its 0/−1 levels 0.13 eV too high (12%). On SiC those of a C adatom over a second-layer C, which may not be the measured centre, were 2.01 eV too high (62%). Against 46 measured levels of main-group defects in bulk crystals, placed in the middle of such stacks' channels, HSE06 gave a value for 43, and was 0.13 eV off on average (7% of the gap). That missed our marks, but beat predicting no change between like cases. Against 24 measured levels of transition metals placed likewise, HSE06 was 0.18 eV off on average (13% of the gap). That passed our check. Against 9 measured levels in insulators, which are less surely assigned, HSE06 gave a value for 7, and was 0.54 eV off on average (8% of the insulator's calculated gap), mostly too low. That missed our marks, but beat predicting no change between like cases. Against 36 measured valence offsets at insulators, HSE06 was 0.73 eV off on average (36% of their size), mostly too low. That missed our marks, but beat predicting no change between like cases. HSE06's isotropic hyperfine couplings were a median of 22% from 9 measured ones. That missed our marks, but beat predicting no change between like cases. This stack's HSE06 barrier for holes from β-Ga₂O₃ into amorphous SiO₂, as a mean over its interfaces, is 0.39 eV (39%) under the median of 3 laboratories' measurements, which span 0.8 eV. A 4×4 k-mesh moved r²SCAN's formation energies of seven defects by up to 0.03 eV (about 1%) in a stack on Si that is 12 Å wide, and a Si vacancy's by 0.18 eV (about 5%) in one of 11 Å. The search for forms had one round unless the method says two, and it can miss a lower one, above all in a glass. After one round, a harder search put some charge over 0.1 eV lower in r²SCAN in 18 of 70 random defects, by 0.55 eV on average (19% of those formation energies) and up to 1.3. After two, a third round did so in 8 of 50 others, by 0.47 eV on average (23% of those formation energies) and up to 1.0. A state with fewer than two unpaired electrons had our DFT code's light search for lower electronic states, and its standard one lowered none of 180 such states. In 139 defects, VASP's r²SCAN levels on the same structures differed by 0.02 eV on average (0.8% of the first layer's HSE06 gap).", "conventions": "Edges, levels and orbitals count from each functional's own valence edge of β-Ga₂O₃, where that layer comes nearest to the defect. A formation energy has the Fermi level there, and exchanges atoms with O₂ molecules. Atoms keep their numbers in the clean stack. The near atoms' places count from the defect's centre, with z across the layers. Each is at its periodic image nearest that, so a bond may cross the cell's edge. An IAO charge is an atom's charge in our DFT code's intrinsic atomic orbitals. A distortion includes any shift of whole layers against each other, which so small a cell can exaggerate.", "the_site_in_the_clean_stack_in_HSE06": {"atoms": [{"atom": "O130", "bonds_angstrom": ["Si 1.646", "Ga 2.098", "Ga 2.176", "Ga 2.211"], "bond_angles_degrees": [89.2, 95.1, 97.0, 116.1, 124.3, 127.5], "iao_charge": -0.8}], "distances_between_its_neighbours_angstrom": [3.08, 3.15, 3.19, 3.23, 3.42, 3.44]}, "band_edges_eV": {"HSE06": {"β-Ga₂O₃": {"valence": 0.0, "conduction": 4.19}, "amorphous SiO₂": {"valence": -0.37, "conduction": 7.1}}, "HISS": {"β-Ga₂O₃": {"valence": 0.0, "conduction": 5.35}, "amorphous SiO₂": {"valence": -0.38, "conduction": 8.17}}, "TASK": {"β-Ga₂O₃": {"valence": 0.0, "conduction": 4.22}, "amorphous SiO₂": {"valence": -0.43, "conduction": 8.07}}, "r²SCAN": {"β-Ga₂O₃": {"valence": 0.0, "conduction": 3.02}, "amorphous SiO₂": {"valence": -0.34, "conduction": 6.02}}, "G₀W₀ from HSE06, in the bulk crystal, on HSE06's scale, with no like correction to the defect's levels": {"known_error": "G₀W₀'s edges aren't shown to be better than the hybrids'. It has no vertex terms or vibrations, its gap of Si is 1.41 eV, or 26% over the 1.12 measured at room temperature, and a start from r²SCAN made seven crystals' gaps 6 to 15% narrower.", "β-Ga₂O₃": {"valence": -1.09, "conduction": 4.38}}}, "lowest held charges as the Fermi level rises through the gap of β-Ga₂O₃": {"HSE06": ["+2", "0"], "HISS": ["+2", "0"], "TASK": ["+2", "0"], "r²SCAN": ["+2", "0"]}, "charge_transition_levels": [{"charges": "+2/+1", "eV": {"HSE06": 3.69, "HISS": 4.36, "TASK": 3.09, "r²SCAN": 2.69}, "against β-Ga₂O₃": {"in the gap": ["HSE06", "HISS", "TASK", "r²SCAN"]}, "in_HSE06": {"both_charges_can_be_the_lowest": false, "mass_weighted_distortion_angstrom_root_u": 6.8, "note": "The two charges differ in their bonds, so the distortion and any relaxation energy include that rebonding, which may have a barrier.", "from the edges of β-Ga₂O₃, eV": {"over_valence": 3.69, "under_conduction": 0.5}, "from the edges of amorphous SiO₂, eV": {"over_valence": 4.06, "under_conduction": 3.41}, "at the fixed atoms of charge +1": {"vertical_level_eV": 0.84, "relaxation_energy_eV": 2.85}, "eV in a cell of twice the area": 3.59}}, {"charges": "+2/0", "eV": {"HSE06": 3.26, "HISS": 3.97, "TASK": 2.76, "r²SCAN": 2.36}, "against β-Ga₂O₃": {"in the gap": ["HSE06", "HISS", "TASK", "r²SCAN"]}, "in_HSE06": {"both_charges_can_be_the_lowest": true, "mass_weighted_distortion_angstrom_root_u": 13.0, "that without the shift of the whole β-Ga₂O₃ against the rest": 11.8, "note": "The two charges differ in their bonds, so the distortion and any relaxation energy include that rebonding, which may have a barrier.", "from the edges of β-Ga₂O₃, eV": {"over_valence": 3.26, "under_conduction": 0.93}, "from the edges of amorphous SiO₂, eV": {"over_valence": 3.63, "under_conduction": 3.84}, "eV in a cell of twice the area": 3.2}}, {"charges": "+1/0", "eV": {"HSE06": 2.83, "HISS": 3.58, "TASK": 2.42, "r²SCAN": 2.04}, "against β-Ga₂O₃": {"in the gap": ["HSE06", "HISS", "TASK", "r²SCAN"]}, "in_HSE06": {"both_charges_can_be_the_lowest": false, "mass_weighted_distortion_angstrom_root_u": 8.6, "that without the shift of the whole β-Ga₂O₃ against the rest": 7.6, "from the edges of β-Ga₂O₃, eV": {"over_valence": 2.83, "under_conduction": 1.36}, "from the edges of amorphous SiO₂, eV": {"over_valence": 3.2, "under_conduction": 4.27}, "at the fixed atoms of charge +1": {"vertical_level_eV": 4.34, "relaxation_energy_eV": 1.51}, "at the fixed atoms of charge 0": {"vertical_level_eV": 1.07, "relaxation_energy_eV": 1.76}, "eV in a cell of twice the area": 2.81}}], "U = E(q+1) + E(q−1) − 2E(q), in eV, by q": {"+1": {"HSE06": -0.86, "HISS": -0.78, "TASK": -0.67, "r²SCAN": -0.65}}, "charge_states": [{"charge": "+2", "formation_energy_eV": {"HSE06": -0.69, "HISS": -1.62, "r²SCAN": 1.36}, "in_HSE06": {"net_spin_moment_mu_B": 0, "atoms": [{"atom": "Si173", "bonds_angstrom": {"O237": 1.585, "O186": 1.587, "O218": 1.619, "O208": 1.742}, "bond_angles_degrees": [89.3, 107.4, 107.5, 113.0, 114.8, 119.8], "iao_charge": 1.83, "iao_charge_in_the_clean_stack": 1.81}, {"atom": "Ga9", "bonds_angstrom": {"O99": 1.851, "O131": 1.907, "O140": 1.954, "O115": 2.006, "O117": 2.021}, "iao_charge": 1.13, "iao_charge_in_the_clean_stack": 1.12}, {"atom": "Ga14", "bonds_angstrom": {"O107": 1.851, "O123": 1.895, "O146": 1.934, "O106": 1.965, "O115": 1.973}, "iao_charge": 1.12, "iao_charge_in_the_clean_stack": 1.11}, {"atom": "Ga15", "bonds_angstrom": {"O101": 1.831, "O106": 1.853, "O126": 1.973, "O150": 2.014, "O117": 2.169}, "iao_charge": 1.14, "iao_charge_in_the_clean_stack": 1.12}], "distances_across_the_defect_angstrom": {"Ga14–Ga15": 3.29, "Ga9–Ga14": 3.41, "Ga9–Ga15": 3.55, "Si173–Ga9": 4.26, "Si173–Ga14": 4.42, "Si173–Ga15": 4.51}, "new_bonds_angstrom": {"Si173–O208": 1.74}, "largest_move_of_a_host_atom_angstrom": {"within 5 Å": 0.97, "beyond": 0.55}, "included_correction_for_periodic_images_eV": 0.37, "near_atoms_angstrom": {"O237": [-0.43, -1.27, -1.6], "Ga14": [0.35, 1.82, 1.32], "Ga9": [1.16, -1.49, 1.38], "Ga15": [-2.17, -0.29, 1.21], "O115": [1.28, 0.33, 2.22], "Si173": [0.26, -0.25, -2.59], "O146": [-0.65, 2.57, -0.16], "O106": [-1.36, 1.15, 2.03], "O117": [-0.72, -1.62, 2.12], "O131": [2.61, -0.88, 0.31], "O123": [1.94, 1.98, 0.31], "O126": [-2.27, -1.9, 0.08], "O218": [1.86, -0.13, -2.37], "O140": [0.59, -2.97, 0.24], "O150": [-2.95, 0.75, -0.33], "Si153": [-1.91, -1.99, -1.52], "O186": [-0.46, 1.12, -2.94], "O107": [0.86, 3.35, 2.22], "O99": [2.19, -2.52, 2.53], "O208": [0.55, -1.08, -4.09], "O101": [-3.62, -0.96, 2.11]}}, "change of HSE06's formation energy in a cell of twice the area, eV": 0.12, "higher_forms_without_the_electronic_search": {"r²SCAN": [{"eV_higher": 0.4, "net_spin_moment_mu_B": 0, "new_bonds_angstrom": {"Ga1–O106": 2.06, "O146–Si173": 1.72}, "broken_bonds_angstrom": {"Ga1–O199": 3.24, "Ga5–O146": 2.94}}]}}, {"charge": "+1", "formation_energy_eV": {"HSE06": 3.01, "HISS": 2.74, "r²SCAN": 4.04}, "in_HSE06": {"net_spin_moment_mu_B": 1, "atoms": [{"atom": "Si173", "bonds_angstrom": {"O218": 1.608, "O186": 1.62, "O237": 1.626}, "bond_angles_degrees": [106.9, 109.0, 114.4], "iao_charge": 1.47, "iao_charge_in_the_clean_stack": 1.81}, {"atom": "Ga9", "bonds_angstrom": {"O99": 1.861, "O131": 1.904, "O140": 1.951, "O115": 2.011, "O117": 2.019}, "iao_charge": 1.1, "iao_charge_in_the_clean_stack": 1.12}, {"atom": "Ga14", "bonds_angstrom": {"O107": 1.871, "O123": 1.9, "O146": 1.916, "O106": 1.974, "O115": 1.976}, "iao_charge": 1.07, "iao_charge_in_the_clean_stack": 1.11}, {"atom": "Ga15", "bonds_angstrom": {"O101": 1.842, "O106": 1.86, "O126": 1.98, "O150": 1.992, "O117": 2.196}, "iao_charge": 1.12, "iao_charge_in_the_clean_stack": 1.12}], "distances_across_the_defect_angstrom": {"Ga14–Ga15": 3.25, "Ga9–Ga14": 3.37, "Si173–Ga14": 3.47, "Ga9–Ga15": 3.53, "Si173–Ga9": 3.57, "Si173–Ga15": 3.85}, "largest_move_of_a_host_atom_angstrom": {"within 5 Å": 0.39, "beyond": 0.41}, "hirshfeld_spins": {"Si173": 0.52, "O237": 0.09}, "hyperfine_couplings_MHz": [{"atom": "Si173", "isotope": "Si-29", "isotropic": -864.6, "principal_values": [-962.4, -815.9, -815.4]}, {"atom": "O237", "isotope": "O-17", "isotropic": -68.4, "principal_values": [-95.9, -55.3, -54.1]}, {"atom": "O186", "isotope": "O-17", "isotropic": -67.5, "principal_values": [-79.4, -62.0, -61.1]}, {"atom": "O218", "isotope": "O-17", "isotropic": -58.4, "principal_values": [-69.4, -53.3, -52.6]}], "localised_orbitals": [{"eV": 1.45, "spin": "up", "filling": 1.0, "share_on_the_near_atoms": 0.91, "largest_shares": {"Si173": 0.47, "O237": 0.11}}, {"eV": 3.98, "spin": "down", "filling": 0.0, "share_on_the_near_atoms": 0.71, "largest_shares": {"Si173": 0.21, "Ga15": 0.06, "Ga9": 0.06, "Ga14": 0.06}}], "included_correction_for_periodic_images_eV": 0.07, "near_atoms_angstrom": {"Si173": [0.33, 0.11, -1.75], "O237": [-0.46, -1.31, -1.71], "Ga14": [0.35, 1.8, 1.27], "Ga9": [1.16, -1.47, 1.34], "Ga15": [-2.15, -0.27, 1.16], "O115": [1.3, 0.34, 2.21], "O106": [-1.34, 1.15, 2.05], "O146": [-0.67, 2.63, -0.11], "O117": [-0.7, -1.61, 2.11], "O131": [2.64, -0.86, 0.3], "O123": [1.96, 2.0, 0.28], "O126": [-2.24, -1.92, 0.07], "O218": [1.8, -0.19, -2.34], "O186": [-0.38, 1.25, -2.67], "O140": [0.61, -2.96, 0.22], "O150": [-2.94, 0.78, -0.35], "Si153": [-1.9, -2.0, -1.55], "O107": [0.87, 3.33, 2.22], "O99": [2.18, -2.49, 2.52], "O101": [-3.59, -0.93, 2.09]}}, "change of HSE06's formation energy in a cell of twice the area, eV": 0.01, "higher_forms_without_the_electronic_search": {"r²SCAN": [{"eV_higher": 0.46, "net_spin_moment_mu_B": 1, "new_bonds_angstrom": {"Si173–O208": 1.76}}]}}, {"charge": "0", "formation_energy_eV": {"HSE06": 5.83, "HISS": 6.32, "r²SCAN": 6.08}, "in_HSE06": {"net_spin_moment_mu_B": 0, "atoms": [{"atom": "Si173", "bonds_angstrom": {"O237": 1.646, "O218": 1.648, "O186": 1.671}, "bond_angles_degrees": [100.2, 102.6, 104.5], "iao_charge": 1.27, "iao_charge_in_the_clean_stack": 1.81}, {"atom": "Ga9", "bonds_angstrom": {"O131": 1.908, "O140": 1.98, "O99": 1.993, "O115": 2.052, "O117": 2.109}, "iao_charge": 0.91, "iao_charge_in_the_clean_stack": 1.12}, {"atom": "Ga14", "bonds_angstrom": {"O146": 1.896, "O107": 1.898, "O123": 1.906, "O115": 1.948, "O106": 1.998}, "iao_charge": 1.06, "iao_charge_in_the_clean_stack": 1.11}, {"atom": "Ga15", "bonds_angstrom": {"O101": 1.874, "O106": 1.88, "O150": 1.991, "O117": 2.058, "O126": 2.066}, "iao_charge": 1.08, "iao_charge_in_the_clean_stack": 1.12}], "distances_across_the_defect_angstrom": {"Si173–Ga9": 2.82, "Ga9–Ga14": 3.15, "Ga14–Ga15": 3.21, "Ga9–Ga15": 3.26, "Si173–Ga14": 3.36, "Si173–Ga15": 3.51}, "largest_move_of_a_host_atom_angstrom": {"within 5 Å": 0.24, "beyond": 0.13}, "localised_orbitals": [{"eV": 1.64, "spin": "both", "filling": 1.0, "share_on_the_near_atoms": 0.9, "largest_shares": {"Si173": 0.36, "Ga9": 0.12, "O237": 0.08}}], "included_correction_for_periodic_images_eV": 0.0, "near_atoms_angstrom": {"Si173": [0.33, -0.19, -1.45], "Ga9": [1.08, -1.23, 1.06], "Ga14": [0.39, 1.83, 1.23], "Ga15": [-2.04, -0.26, 1.14], "O237": [-0.58, -1.49, -1.89], "O115": [1.35, 0.45, 2.21], "O186": [-0.2, 1.05, -2.43], "O117": [-0.74, -1.56, 2.08], "O106": [-1.31, 1.2, 2.06], "O146": [-0.65, 2.68, -0.11], "O218": [1.77, -0.6, -2.13], "O131": [2.77, -0.76, 0.31], "O123": [2.02, 2.07, 0.27], "O140": [0.62, -2.92, 0.14], "O150": [-2.88, 0.77, -0.34], "O126": [-2.24, -2.02, 0.07], "Si153": [-2.0, -2.12, -1.58], "O99": [2.08, -2.32, 2.4], "O107": [0.88, 3.41, 2.17], "O101": [-3.54, -0.88, 2.08]}}, "change of HSE06's formation energy in a cell of twice the area, eV": 0.0}], "to_add_to_HSE06's_formation_energies_eV": {"with O from β-Ga₂O₃ that is in equilibrium with the element Ga": -3.27}, "charges_tried_and_not_held": {"r²SCAN": {"−1": "an electron lay in the stack's own empty states, wholly or in part", "−2": "an electron lay in the stack's own empty states, wholly or in part"}}, "agreement_of_the_functionals": {"formation_energies_of_one_sign": "2 of 3"}, "run_times": ["r²SCAN relaxation in our DFT code, 18 runs (248 to 249 atoms): 51 to 755 s each on 16 vCPUs (AMD EPYC, AMD EPYC 9755, Intel Xeon, Intel Xeon 6975P-C).", "search of the defect's forms with the learned potential PET-MAD, 2 runs (248 atoms): 391 to 466 s each on 16 vCPUs (AMD EPYC).", "r²SCAN single point with a search for lower states in our DFT code, 4 runs (248 to 249 atoms): 101 to 731 s each on 16 vCPUs (AMD EPYC, AMD EPYC 9755).", "r²SCAN rough single points on the proposed forms in our DFT code, 4 runs (248 atoms): 75 to 346 s each on 16 vCPUs (AMD EPYC, AMD EPYC 9755, Intel Xeon).", "relaxations with a learned potential, and not DFT, 6 runs (248 atoms): 7 to 18 s each on one shared H100.", "HSE06 relaxation in our DFT code, 4 runs (248 to 249 atoms): 293 to 946 s each on 16 vCPUs (AMD EPYC).", "HSE06 single point with a search for lower states in our DFT code (249 atoms): 37 s on one H200.", "HSE06 single point with a search for lower states in our DFT code, 3 runs (248 atoms): 733 to 2,456 s each on 32 vCPUs (AMD EPYC, Intel Xeon).", "HISS single point with a search for lower states in our DFT code, 4 runs (248 to 249 atoms): 49 to 61 s each on one H100.", "TASK single point with a search for lower states in our DFT code, 3 runs (248 atoms): 12 to 14 s each on one H100.", "TASK single point with a search for lower states in our DFT code (249 atoms): 143 s on 16 vCPUs (AMD EPYC).", "HSE06 single point with a search for lower states in our DFT code, 3 runs (248 atoms): 51 to 148 s each on one H100.", "r²SCAN relaxation in our DFT code (249 atoms): 12 s on one H100.", "HSE06 relaxation in our DFT code (498 atoms): 26 s on one H200.", "HSE06 relaxation in our DFT code, 3 runs (497 atoms): 36 to 92 s each on one H100."]}